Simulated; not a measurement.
{"formula": "La2RuRh3P4", "space_group": "P-4m2", "property": "Bader charges", "method": {"name": "r²SCAN, with Bader's analysis of the density", "program": "our DFT code", "known_error": "In our tests on over 100 crystals, our DFT code's and VASP's mean charges of an element differed by 0.01 e in the median, and by about 0.3 e at most, in perchlorates, where our DFT code's match a calculation with all the electrons."}, "notes": ["Sites are numbered by element in the order of the structure's list, and are given only where an element's atoms differ by 0.05 e or more.", "A Bader charge is not an oxidation state: in a salt it's usually smaller, and in an alloy it also counts how the atoms share the space.", "Our own script averages the atoms' charges, and gives any maximum of the density on a bond between two like atoms of a non-metal or metalloid to those atoms.", "Electrons between the atoms, as in an electride, count as an atom's unless the density has a maximum there."], "structure": {"cell": {"a": 4.197, "c": 9.6}, "sites": [["La", "2g", 0, 0.5, 0.2611], ["Ru", "1a", 0, 0, 0], ["Rh", "1b", 0.5, 0.5, 0], ["Rh", "2g", 0, 0.5, 0.6101], ["P", "1c", 0.5, 0.5, 0.5], ["P", "1d", 0, 0, 0.5], ["P", "2g", 0, 0.5, 0.8695]], "relaxed_in": "r²SCAN", "starting_structure": "a calculated one from the Alexandria database"}, "values": {"mean_charges_e": {"La": 1.58, "Ru": -0.15, "Rh": -0.41, "P": -0.44}, "charges_of_unlike_sites_e": {"Rh1": -0.33, "Rh2": -0.46, "P1": -0.34, "P2": -0.34, "P3": -0.55}, "mean_basin_volumes_Å3": {"La": 19.5, "Ru": 17.1, "Rh": 16.8, "P": 15.7}}, "ground_state": {"method": "r²SCAN", "program": "our DFT code", "energy_above_hull_meV_per_atom": 5, "magnetic_order": "none"}, "run_times": {"this_property": ["Our DFT code, r²SCAN single point with Bader charges (10 atoms, 576 k-points): 40 s on 4 vCPUs (AMD EPYC)."]}}